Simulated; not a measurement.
{"formula": "Sr3CaRhO6", "space_group": "R-3c", "property": "Bader charges", "method": {"name": "r²SCAN, with Bader's analysis of the density", "program": "our DFT code", "known_error": "In our tests on over 100 crystals, our DFT code's and VASP's mean charges of an element differed by 0.01 e in the median, and by about 0.3 e at most, in perchlorates, where our DFT code's match a calculation with all the electrons."}, "notes": ["A Bader charge is not an oxidation state: in a salt it's usually smaller, and in an alloy it also counts how the atoms share the space.", "Our own script averages the atoms' charges, and gives any maximum of the density on a bond between two like atoms of a non-metal or metalloid to those atoms.", "The remaining notes are on the crystal's structure and ground state.", "r²SCAN can choose the wrong magnetic order, or give one to a crystal that really has none."], "caution": "The crystal's structure or ground state is in some doubt; see the notes after the results.", "values": {"mean_charges_e": {"Sr": 1.59, "Ca": 1.51, "Rh": 1.47, "O": -1.29}, "mean_basin_volumes_Å3": {"Sr": 16.3, "Ca": 11.8, "Rh": 10.7, "O": 14.1}}, "structure": {"cell": {"a": 9.716, "c": 11.435}, "sites": [["Sr", "18e", 0.3653, 0, 0.25], ["Ca", "6a", 0, 0, 0.25], ["Rh", "6b", 0, 0, 0], ["O", "36f", 0.0238, 0.1794, 0.395]], "relaxed_in": "r²SCAN", "starting_structure": "a calculated one from the Materials Cloud three-dimensional crystals database, as copied in the data set Massive Atomic Diversity"}, "ground_state": {"method": "r²SCAN", "program": "our DFT code", "energy_above_hull_meV_per_atom": 0, "magnetic_order": "ferromagnetic"}, "notes_on_the_results": {"notes": ["The remaining notes are on the crystal's structure and ground state.", "A distortion to a lower symmetry strains the crystal by up to 0.8% and shifts atoms by up to 0.04 Å, which is averaged out in the structure that is given.", "Without a U, the gap in r²SCAN of a compound with moments on an open d shell can be several times too narrow.", "The ground state leaves out spin–orbit coupling, which is strong on Rh, and can change or remove the moments, and with them the order and any gap."]}, "run_times": {"this_property": ["Our DFT code, r²SCAN single point with Bader charges (22 atoms, 128 k-points, spin-polarised): 33 s on 16 vCPUs (AMD EPYC)."]}}